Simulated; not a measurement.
{"formula": "Li2VO2F2", "space_group": "Cm", "property": "refractive index and optical absorption", "method": {"name": "r²SCAN+U by independent particles, moved to HSE06's gap, without excitons, local fields, phonons or spin–orbit coupling", "program": "dft", "known_error": "We have no test on magnets, and in our tests on 54 other crystals with direct gaps over 1.2 eV, it missed the refractive index measured below the gap by 3% on average."}, "notes": ["In a magnet one shift for all transitions is crude, and those within an ion's own shell, which colour many such crystals, are missing.", "The onsets share the error of HSE06's gap. In our tests on seven magnetic oxides of Ti or V, HSE06's gap was 0.9 to 2.2 eV wider than the measured one.", "Coordinates of k are in the reciprocal axes of the conventional cell.", "The remaining notes are on the crystal's structure and ground state.", "In our tests on oxides, the gap in r²SCAN with a U missed measured ones by 0.5 eV on average, and was about as often too wide as too narrow.", "r²SCAN+U can choose the wrong magnetic order, or give one to a crystal that really has none.", "With a U, an order of the d orbitals can distort a crystal far more than it really does."], "caution": "Some of these results are doubtful; see the notes after them.", "structure": {"cell": {"a": 9.983, "b": 5.735, "c": 5.831, "beta": 124.45}, "sites": [["Li", "2a", 0, 0, 0], ["Li", "2a", 0.3594, 0, 0.5981], ["Li", "4b", 0.1178, 0.2387, 0.5962], ["V", "2a", 0.3685, 0, 0.1143], ["V", "2a", 0.7399, 0, 0.2216], ["O", "2a", 0.6157, 0, 0.3401], ["O", "2a", 0.6261, 0, 0.8791], ["O", "4b", 0.364, 0.2477, 0.3365], ["F", "2a", 0.1267, 0, 0.8531], ["F", "2a", 0.1286, 0, 0.3827], ["F", "4b", 0.3636, 0.2296, 0.859]], "relaxed_in": "r²SCAN+U (U = 1 eV on V)", "starting_structure": "a calculated one from the Materials Project"}, "values": {"refractive_index_at_long_wavelengths": 1.85, "electronic_permittivity": 3.42, "refractive_index_at_589_nm": 1.94, "refractive_index_at_589_nm_by_polarisation": {"nearly perpendicular to the ab plane": 1.82, "at 9° from a": 1.99, "along b": 1.99}, "birefringence_at_long_wavelengths": 0.1, "birefringence_at_589_nm": 0.176, "abbe_number": null, "onset_of_direct_absorption_at_1_per_μm_eV": 2.72, "onset_above_band_gap_eV": 0.0, "onset_of_direct_absorption_at_10_per_μm_eV": 2.79, "direct_absorption_at_589_nm_per_μm": 0, "efficiency_of_an_ideal_solar_cell_0.5_μm_thick_by_direct_absorption_percent": 7.2}, "ground_state": {"method": "r²SCAN+U", "program": "dft", "energy_above_hull_meV_per_atom": 31, "magnetic_order": "ferromagnetic", "kind_of_order_is_decided_in_this_method": false}, "notes_on_the_results": {"notes": ["Every transition is moved up by 1.33 eV, which makes the least direct gap 2.72 eV, as in HSE06. That is also its band gap.", "The transition across r²SCAN+U's least direct gap, at the zone-boundary point k = (1, 0, 0), is weak: its Kane energy 2|p|²/m is 0.11 eV, as a mean over polarisations. No transition at that point up to 3.0 eV higher has a mean Kane energy of 1 eV. But absorption is strong just above that gap, so the transition across the least direct gap doesn't describe the edge.", "Some polarisation reaches 1 per μm at 2.72 eV, but from 3.23 to 3.41 eV none does, and only at 4.73 eV do they all. The first polarisation lies along b and the last nearly perpendicular to the ab plane, 90° apart. In between, the strongest absorption falls back to 0.00 per μm, at 3.32 eV.", "Up to 10 eV, the mean ε₂, smoothed by 0.1 eV, has 7 peaks, of which the lowest in energy and the most prominent are 1.4 at 3.1 eV, 1.4 at 3.6 eV, 4.1 at 6.2 eV and 4.3 at 8.9 eV.", "The mean index rises by 0.1323 from 656 to 486 nm, for an Abbe number of 7.1, which doesn't count, since the crystal absorbs at or near those wavelengths.", "Sunlight (AM1.5G) offers 3.8 mA/cm² above the band gap of 2.72 eV, of which a film 500 nm thick on a mirror, with no reflection at its front, absorbs 3.3. With only the radiative loss of a perfect absorber with that gap, a film's efficiency would be 7.2%.", "A weaker band lies below the main absorption, and the onset at 1 per μm may be either's.", "The remaining notes are on the crystal's structure and ground state.", "The crystal's structure is within 0.1 Å of space group R3m.", "The crystal's relaxation began in space group R3m with 14 atoms in the primitive cell, and didn't keep that symmetry.", "Learned potentials relaxed some other structures of this formula and put them higher, and DFT didn't calculate them, so one may still be lower.", "The magnetic order is undecided, since the lowest states are too close to rank with confidence.", "The gap depends on the order: in r²SCAN+U and on the same k-points, another state, with opposed spins and no net moment, has a gap that is 0.09 eV wider."]}, "run_times": {"this_property": ["HSE06 single point with band energies (14 atoms, 48 k-points, bands at 3 k-points, spin-polarised): 47 s on 16 vCPUs (Intel Xeon).", "r²SCAN+U single point with independent-particle optics (14 atoms, 320 k-points, 160-point k-mesh for the optics, 91 bands, k·p interpolation between the k-points, spin-polarised): 60 s on 16 vCPUs (Intel Xeon).", "r²SCAN+U single point with independent-particle optics (14 atoms, 320 k-points, 1 k-point for the optics, 28 empty bands, spin-polarised): 68 s on 16 vCPUs (Intel Xeon).", "Together these used 47 vCPU-minutes."]}}